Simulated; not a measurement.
{"material": "amorphous SiO₂/largely crystalline HfO₂ with an oxide layer of Lu, at 3.6×10¹⁴ cations/cm²", "family": "thinner and thicker dipole layers between amorphous silica and largely crystalline hafnia", "design": {"dopant": "Lu", "codopant": null, "share": 50, "cations": 4}, "added_cations_1e14_per_cm2": {"Lu": 3.63}, "method": "Learned potentials made this structure. NEP89 quenched the two films, and PET-MAD relaxed them, and then, with every mass set to 25 u, melted the middle of the stack at 5000 K, held it at 3200 K for 4.5 ps, cooled it to 1400 K in 9 ps and then to 100 K, and relaxed it. r²SCAN at 500 eV (PAW, Γ point, dipole correction) then relaxed it for up to 12 steps, towards 0.12 eV/Å. Atoms tagged 0 stayed where the potentials put them, and those tagged 2 moved as one body. The undoped stacks' and crystalline oxides' values were calculated beforehand in the DFT code, with the same PAW files. A threshold shift is the vacuum step of a blank, which is the same stack with a layer of HfO₂, less this stack's. The blank's layer has as many cations as this one. What HSE06 adds to the blank is taken from a blank with eight. No cell was tested for whether bonds still join the silica to the hafnia.", "check_against_measurements": "At this dose the method failed its check. With La, Al and Y, mean shifts from the blank were 0.165 V off, where predicting no shift gives 0.166, though the three came out in the measured order. From the stack with no layer, which wasn't the check's zero, they were 0.05 V off. The measured values were interpolated or scaled from other doses, and the other elements and quantities are unchecked at this one. No measured shift was compared for Lu.", "limits": "There is no silicon channel, gate metal or fixed charge, and the layer was put at the interface by hand. The potentials have no explicit long-range electrostatics. PET-MAD's energies favour large dipoles more than r²SCAN's do, so it probably exaggerates differences between layers. The slab's free faces can set its gap. The melt's height is fixed by an assumed volume for each oxide, which the added thickness mostly repeats.", "note": "This is one small glass. Its step scatters from glass to glass by 0.6 to 1.2 V, depending on the layer, so only the mean of many is a prediction. A state's shares are as the DFT code divides it among the atoms, and another division would give other shares.", "zero_of_the_shifts": "The blank only adds HfO₂ to HfO₂, which should shift nothing, yet its vacuum step lies 0.21 ± 0.05 V from that of the stack with no layer, for an unknown cause. So the zero of these shifts is unsure by about that much, and those from the blank were mostly more negative than the measured ones. This layer's mean shift is negative from the blank and positive from the stack with no layer, so the calculation doesn't show which way it moves a threshold.", "threshold_shift_of_all_cells_V": {"mean": -0.047, "standard_error": 0.087, "cells": 128, "mean_from_the_stack_with_no_layer": 0.166}, "r2SCAN": {"vacuum_step_hafnia_less_silica_eV": -1.736, "slab_gap_eV": 3.905, "highest_filled_state_shares": {"Si": 0.03, "O": 0.93, "Hf": 0.0, "Lu": 0.04}, "lowest_empty_state_shares": {"Si": 0.0, "O": 0.38, "Hf": 0.62, "Lu": 0.0}, "threshold_shift_V": 1.07, "largest_force_left_eV_per_angstrom": 0.09, "dopants": {"Lu": {"effective_coordination_number": 4.69, "oxygen_bond_angstrom": 2.182, "share_of_its_oxygens_on_Si": 0.69, "share_of_its_oxygens_on_Hf": 0.56}}, "Si_O_Si_bridges": 39, "oxygens_on_one_Si": 18, "O_O_bonds": 0}, "structure_from_the_learned_potentials": {"cell_angstrom": [10.5, 10.5, 28.0], "elements": "Si O Si O O O O O O Si O O Si O O O Si O O O Si O O O Si O O O O O Si O Si Si Si Si Si Si O O O O O Si Si O O O Si O O Si O Si Si O O Si O Si O O O O Si O O O O O Si O O O O Hf O O O O Hf O O Hf O Hf Hf O O O O O Hf O Hf O Hf O Hf Hf Hf O Hf O Hf O Hf O Hf O O Hf O O Hf O Hf O O O O O O Hf Hf Hf Hf O O O O Hf O O O O O O O O O Hf O O Lu Lu O O O O Lu Lu O O", "tags": "1101011001111011100000001111101011110001110010010010100110011011100100011222211212221212111121121112121222112221121122111211122112222222111122121111111111", "positions_angstrom": [[9.512, 6.524, 13.137], [7.293, 0.868, 15.514], [9.562, 9.841, 6.565], [0.095, 9.184, 11.569], [8.583, 8.67, 5.957], [7.623, 1.261, 12.893], [1.714, 9.947, 14.838], [3.155, 3.699, 8.12], [9.185, 4.072, 5.861], [1.666, 2.807, 11.512], [1.518, 10.382, 9.798], [1.584, 1.203, 11.97], [7.585, 7.608, 9.758], [2.905, 9.26, 7.853], [3.838, 9.006, 10.257], [3.12, 3.378, 11.949], [2.424, 9.084, 9.426], [1.441, 1.63, 7.556], [7.373, 2.01, 6.04], [2.531, 6.176, 7.57], [7.741, 3.559, 6.492], [5.068, 5.57, 7.85], [2.299, 7.861, 5.63], [6.284, 1.317, 8.312], [0.598, 0.198, 11.117], [1.479, 2.892, 9.88], [9.227, 7.493, 9.843], [5.398, 4.79, 11.95], [5.591, 3.747, 9.585], [8.574, 0.166, 7.582], [4.493, 9.226, 11.724], [7.752, 3.458, 8.147], [3.207, 9.522, 14.325], [6.754, 2.719, 9.168], [4.342, 3.921, 12.858], [5.459, 5.182, 10.376], [7.122, 0.737, 7.055], [2.515, 6.272, 5.953], [0.587, 4.054, 7.576], [5.364, 7.961, 12.318], [7.683, 3.43, 15.487], [3.912, 5.638, 9.956], [2.121, 0.061, 5.652], [1.067, 1.28, 5.987], [6.673, 7.798, 13.277], [4.037, 5.784, 5.476], [10.129, 0.573, 5.653], [1.436, 7.81, 9.817], [3.575, 5.255, 8.405], [0.416, 9.106, 7.077], [8.774, 5.091, 13.585], [7.108, 8.424, 6.656], [10.478, 6.544, 11.822], [5.492, 5.781, 6.29], [1.964, 9.177, 6.527], [7.141, 8.874, 10.604], [8.153, 7.408, 12.734], [1.657, 3.068, 8.292], [7.347, 8.009, 8.216], [8.467, 2.034, 15.486], [6.694, 6.241, 10.125], [6.373, 9.893, 6.497], [5.121, 2.675, 13.532], [3.843, 4.94, 14.026], [0.068, 7.752, 10.735], [0.985, 2.749, 5.278], [1.237, 5.369, 5.405], [5.418, 0.069, 11.916], [6.233, 7.219, 6.024], [6.572, 4.59, 5.964], [0.334, 4.105, 5.975], [7.546, 2.381, 10.508], [9.705, 1.015, 11.048], [2.328, 8.166, 20.902], [0.565, 3.233, 22.717], [4.077, 7.052, 21.188], [5.823, 5.646, 20.702], [9.654, 9.326, 16.136], [2.062, 8.327, 17.816], [7.581, 0.426, 22.653], [5.957, 8.149, 18.374], [4.073, 3.237, 22.715], [0.572, 0.424, 22.659], [4.071, 1.802, 21.19], [9.368, 1.798, 16.844], [0.577, 7.05, 21.195], [5.886, 0.891, 13.757], [7.569, 3.236, 22.712], [5.712, 5.323, 16.603], [7.793, 4.362, 18.59], [2.621, 6.072, 16.504], [5.662, 2.656, 17.588], [9.32, 4.385, 22.29], [0.593, 2.054, 19.126], [5.666, 4.397, 18.359], [2.316, 0.389, 20.705], [9.22, 5.928, 18.487], [0.445, 3.562, 12.178], [7.717, 9.396, 16.033], [2.319, 4.384, 22.29], [5.85, 0.937, 18.558], [5.821, 2.917, 20.895], [9.277, 2.805, 18.582], [4.07, 5.676, 22.656], [0.567, 1.799, 21.188], [4.084, 8.485, 22.716], [7.6, 5.372, 15.319], [9.649, 1.967, 14.379], [5.822, 4.386, 22.284], [7.577, 8.485, 22.714], [5.828, 8.169, 20.893], [2.425, 6.289, 18.43], [3.535, 4.385, 18.51], [9.32, 5.645, 20.709], [2.307, 2.698, 18.171], [1.984, 0.632, 17.48], [9.33, 9.638, 22.286], [9.331, 8.167, 20.901], [1.865, 2.882, 16.336], [10.438, 4.368, 18.148], [7.541, 7.112, 19.073], [0.582, 8.482, 22.722], [6.235, 6.547, 14.278], [4.261, 6.262, 15.345], [2.67, 9.929, 18.768], [7.572, 1.801, 21.184], [5.83, 9.634, 22.285], [4.598, 9.704, 18.459], [4.252, 7.026, 19.001], [5.825, 0.393, 20.702], [7.568, 5.678, 22.662], [7.577, 7.052, 21.189], [4.074, 0.426, 22.658], [2.318, 2.913, 20.905], [9.326, 0.392, 20.698], [2.314, 5.641, 20.706], [6.306, 7.924, 16.505], [4.37, 0.014, 14.807], [0.508, 6.789, 19.06], [3.353, 8.007, 14.924], [0.571, 5.674, 22.667], [2.329, 9.635, 22.29], [8.766, 6.274, 16.568], [9.319, 2.92, 20.896], [9.047, 2.852, 12.396], [0.932, 8.133, 15.774], [6.897, 9.188, 14.117], [3.206, 9.385, 12.708], [7.059, 9.894, 17.925], [3.879, 1.578, 19.102], [0.812, 1.224, 15.692], [7.647, 0.32, 11.033], [10.34, 7.116, 14.361], [7.593, 1.745, 19.155]]}, "structure_after_r2SCAN": {"cell_angstrom": [10.5, 10.5, 28.0], "elements": "Si O Si O O O O O O Si O O Si O O O Si O O O Si O O O Si O O O O O Si O Si Si Si Si Si Si O O O O O Si Si O O O Si O O Si O Si Si O O Si O Si O O O O Si O O O O O Si O O O O Hf O O O O Hf O O Hf O Hf Hf O O O O O Hf O Hf O Hf O Hf Hf Hf O Hf O Hf O Hf O Hf O O Hf O O Hf O Hf O O O O O O Hf Hf Hf Hf O O O O Hf O O O O O O O O O Hf O O Lu Lu O O O O Lu Lu O O", "tags": "1101011001111011100000001111101011110001110010010010100110011011100100011222211212221212111121121112121222112221121122111211122112222222111122121111111111", "positions_angstrom": [[9.392, 6.25, 13.081], [7.083, 0.533, 15.468], [9.562, 9.841, 6.565], [0.087, 8.996, 11.599], [8.583, 8.67, 5.957], [7.403, 1.138, 12.876], [1.467, 9.754, 14.723], [3.155, 3.699, 8.12], [9.185, 4.072, 5.861], [1.572, 2.679, 11.493], [1.402, 10.247, 9.779], [1.494, 1.067, 11.935], [7.571, 7.513, 9.74], [2.905, 9.26, 7.853], [3.765, 8.874, 10.208], [3.011, 3.269, 11.95], [2.351, 8.982, 9.396], [1.441, 1.63, 7.556], [7.373, 2.01, 6.04], [2.531, 6.176, 7.57], [7.741, 3.559, 6.492], [5.068, 5.57, 7.85], [2.299, 7.861, 5.63], [6.284, 1.317, 8.312], [0.502, 0.026, 11.12], [1.433, 2.84, 9.868], [9.204, 7.365, 9.81], [5.329, 4.657, 11.945], [5.57, 3.699, 9.573], [8.574, 0.166, 7.582], [4.364, 9.012, 11.698], [7.752, 3.458, 8.147], [2.983, 9.328, 14.26], [6.756, 2.709, 9.159], [4.228, 3.832, 12.852], [5.427, 5.116, 10.39], [7.122, 0.737, 7.055], [2.515, 6.272, 5.953], [0.587, 4.054, 7.576], [5.243, 7.715, 12.2], [7.49, 3.083, 15.419], [3.9, 5.609, 9.961], [2.121, 0.061, 5.652], [1.067, 1.28, 5.987], [6.534, 7.537, 13.182], [4.037, 5.784, 5.476], [10.129, 0.573, 5.653], [1.391, 7.679, 9.786], [3.575, 5.255, 8.405], [0.416, 9.106, 7.077], [8.614, 4.815, 13.49], [7.108, 8.424, 6.656], [10.389, 6.353, 11.787], [5.492, 5.781, 6.29], [1.964, 9.177, 6.527], [7.136, 8.735, 10.652], [8.048, 7.167, 12.715], [1.657, 3.068, 8.292], [7.347, 8.009, 8.216], [8.269, 1.684, 15.408], [6.689, 6.14, 10.116], [6.373, 9.893, 6.497], [4.974, 2.562, 13.54], [3.734, 4.862, 13.998], [0.033, 7.592, 10.727], [0.985, 2.749, 5.278], [1.237, 5.369, 5.405], [5.262, -0.132, 11.924], [6.233, 7.219, 6.024], [6.572, 4.59, 5.964], [0.334, 4.105, 5.975], [7.538, 2.335, 10.496], [9.578, 0.792, 11.082], [1.949, 7.832, 20.85], [0.186, 2.899, 22.665], [3.698, 6.719, 21.136], [5.443, 5.312, 20.651], [9.251, 8.896, 16.057], [1.666, 8.054, 17.776], [7.202, 0.092, 22.602], [5.536, 7.809, 18.335], [3.694, 2.903, 22.663], [0.192, 0.09, 22.608], [3.691, 1.468, 21.138], [9.171, 1.466, 16.766], [0.198, 6.716, 21.143], [5.67, 0.75, 13.734], [7.19, 2.902, 22.661], [5.5, 4.964, 16.513], [7.441, 4.005, 18.549], [2.464, 5.856, 16.476], [5.304, 2.276, 17.481], [8.94, 4.052, 22.238], [0.241, 1.721, 19.087], [5.348, 4.025, 18.23], [1.936, 0.055, 20.653], [8.848, 5.59, 18.428], [0.326, 3.386, 12.174], [7.351, 9.035, 15.973], [1.94, 4.051, 22.238], [5.486, 0.584, 18.495], [5.442, 2.583, 20.843], [8.932, 2.442, 18.512], [3.69, 5.343, 22.604], [0.188, 1.465, 21.136], [3.704, 8.151, 22.665], [7.357, 5.023, 15.207], [9.462, 1.686, 14.309], [5.443, 4.053, 22.232], [7.197, 8.152, 22.663], [5.448, 7.835, 20.841], [2.076, 5.985, 18.361], [3.212, 4.083, 18.485], [8.941, 5.312, 20.657], [1.98, 2.421, 18.165], [1.65, 0.377, 17.387], [8.951, 9.304, 22.234], [8.951, 7.833, 20.85], [1.652, 2.718, 16.329], [10.059, 4.027, 18.079], [7.15, 6.778, 19.005], [0.202, 8.148, 22.67], [6.114, 6.305, 14.207], [4.121, 6.17, 15.371], [2.272, 9.657, 18.703], [7.193, 1.468, 21.132], [5.45, 9.301, 22.233], [4.196, 9.381, 18.461], [3.853, 6.732, 18.98], [5.445, 0.059, 20.651], [7.189, 5.344, 22.61], [7.198, 6.718, 21.137], [3.694, 0.092, 22.606], [1.939, 2.58, 20.853], [8.946, 0.058, 20.646], [1.934, 5.307, 20.655], [5.652, 7.605, 16.425], [4.124, -0.147, 14.74], [0.132, 6.45, 18.998], [3.096, 7.844, 14.909], [0.192, 5.34, 22.615], [1.949, 9.301, 22.238], [8.384, 5.988, 16.508], [8.94, 2.586, 20.845], [8.908, 2.702, 12.364], [0.68, 7.934, 15.702], [6.652, 8.91, 14.057], [3.055, 9.135, 12.652], [6.656, 9.515, 17.853], [3.522, 1.269, 19.059], [0.675, 1.096, 15.542], [7.471, 0.223, 10.996], [10.218, 6.743, 14.345], [7.227, 1.393, 19.088]]}, "run_times": ["melt and quench of 2 cells with the learned potential PET-MAD, 64 runs (154 atoms): 1,735 to 4,875 s each on 4 vCPUs (AMD EPYC, Intel Xeon).", "r²SCAN relaxation, 128 runs (154 atoms): 93 to 988 s each on 16 vCPUs (AMD EPYC, Intel Xeon).", "HSE06 single point, 4 runs (154 atoms): 385 to 633 s each on 16 vCPUs (AMD EPYC, Intel Xeon)."]}